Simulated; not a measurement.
{"formula": "SrGe3", "space_group": "I4/mmm", "property": "relaxed structure and formation energy", "method": {"name": "r²SCAN", "program": "dft", "known_error": "On alloys and other crystals with few anions or none in our tests, it missed measured formation enthalpies by 0.05 eV per atom and volumes by 1.5% on average. Its competing phases and elements may have used one too. Put on one zero, their energies agreed within 0.13 meV per atom in nine of ten, but about one magnetic run in fifty ended in another state."}, "notes": ["A learned potential took the relaxation's first steps, and DFT finished it. No distortion of lower symmetry was looked for, except any that an order of spins or orbitals brings, so the crystal may be unstable against one.", "The hull is built from a list of measured and predicted phases of these elements, in the same method. Most of those were relaxed by a learned potential and then loosely by DFT, which in a few left the potential's cell as it was.", "The states at the Fermi level are averaged over about 0.1 eV.", "A label such as Sr1 counts that element's sites, in the structure's order.", "The formation energy is relative to fcc Sr (ferromagnetic in r²SCAN, unlike the real metal; the moments lower it by about 8 meV per atom) and diamond Ge.", "A real form can lie above another if it is made at high pressure or temperature. DFT can also misrank two forms, as r²SCAN puts rutile above anatase, and hcp Co above bcc."], "values": {"formation_energy_eV_per_atom": -0.286, "energy_above_hull_meV_per_atom": 144, "cohesive_energy_eV_per_atom": 3.64, "band_gap_eV": 0.0, "states_at_fermi_level_per_eV_per_atom": 0.38, "unenhanced_sommerfeld_coefficient_mJ_per_K2_per_mol_of_atoms": 0.91, "density_g_per_cm3": 5.57, "volume_Å3_per_atom": 22.78, "magnetic_order": "none", "dimensions_of_bonding": 3, "is_polar": false, "nearest_neighbours_Å": {"Ge–Ge": 2.51, "Sr–Ge": 3.28}, "neighbours": {"Sr1": "12 Ge (4 at 3.28 and 8 at 3.35 Å) and 4 Sr at 3.99 Å", "Sr2": "12 Ge (4 at 3.35, 4 at 3.36 and 4 at 3.59 Å) and 4 Sr at 3.99 Å", "Ge1": "5 Ge (1 at 2.51 and 4 at 2.78 Å) and 4 Sr (2 at 3.28 and 2 at 3.35 Å)", "Ge2": "5 Ge (1 at 2.52, 2 at 2.78 and 2 at 2.82 Å) and 4 Sr (2 at 3.35, 1 at 3.36 and 1 at 3.59 Å)"}, "lowest_mixture_of_other_formulas": [{"formula": "SrGe2", "space_group": "P-3m1", "share_of_atoms": 0.75, "formation_energy_eV_per_atom": -0.572, "structure_is_from": "the Materials Project"}, {"formula": "Ge", "share_of_atoms": 0.25}], "energy_above_that_mixture_meV_per_atom": 144}, "structure": {"cell": {"a": 7.761, "c": 12.101}, "sites": [["Sr", "4d", 0, 0.5, 0.25], ["Sr", "4e", 0, 0, 0.1719], ["Ge", "8i", 0.3383, 0, 0], ["Ge", "16m", 0.1819, 0.1819, 0.3957]], "relaxed_in": "r²SCAN", "before_relaxation": {"source": "a calculated one from the Materials Project", "space_group": "I4/mmm", "cell": {"a": 7.813, "c": 12.186}, "sites": [["Sr", "4d", 0, 0.5, 0.25], ["Sr", "4e", 0, 0, 0.1705], ["Ge", "8i", 0.3369, 0, 0], ["Ge", "16m", 0.1809, 0.1809, 0.3934]]}}, "measured": ["The measured Debye temperature is 287 K, from the heat capacity, on a polycrystal (Castillo Rojas, thesis, 2016).", "The measured electron–phonon coupling is 0.7, by McMillan's formula from the critical temperature, from the heat capacity, on a polycrystal (Castillo Rojas, thesis, 2016).", "The measured superconducting critical temperature is 6 K (Nishikawa et al., Inorganic Chemistry, 2015)."], "notes_on_the_results": {"notes": ["Another structure of this formula, one built by analogy with a form of BaGe₃, in space group P6_3/mmc, lies 11 meV per atom below the crystal. That structure has a formation energy of −0.296 eV per atom and 23.5 Å³ per atom, and is listed with 8 atoms in its primitive cell. On its own mesh of k-points, that structure's gap is zero in r²SCAN.", "The relaxed crystal is itself among the listed phases, one from the Materials Project, and the Materials Project or the COD lists a sample in its space group.", "No moments survive from a start with parallel spins."]}, "run_times": {"relaxation_and_ground_state": ["r²SCAN single point, 4 runs (16 atoms): from 12 s (245 k-points) to 18 s (5×5×5 k-mesh, light settings) on 4 vCPUs, summing to 66 s.", "r²SCAN relaxation, 2 runs (16 atoms, 5 steps): 20 s (5×5×5 k-mesh) and 43 s (245 k-points) on 4 vCPUs (AMD EPYC 9R45).", "r²SCAN single point with band energies (16 atoms, 5×5×5 k-mesh, bands at 70 k-points): 1.8 min on 4 vCPUs (AMD EPYC 7R13).", "Together these used 16 vCPU-minutes."]}}